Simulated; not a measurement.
{"formula": "Al2.5Ni1.5C3", "space_group": "R-3m", "property": "random alloy", "of": {"alloy": "(Al1-xNix)4C3", "x": 0.375}, "method": {"name": "r²SCAN on a special quasirandom cell of 56 atoms, at 0 K and without the entropy of mixing", "program": "The DFT code, and icet 4.0 for the arrangement", "known_error": "We have no test on such alloys, and in our tests on eight alloys of two metals, the mixing energy missed the measured or fitted one by 17 meV per atom on average, and by 48 in Cu–Au."}, "notes": ["Al and Ni differ by an odd number of valence electrons. The cell has no spin and no defect to compensate that, where a real alloy may trap or compensate its carriers.", "The distances are means over each shared site's 4 nearest atoms.", "Ni is spread evenly over 2 kinds of site, though real atoms may prefer one."], "values": {"mixing_energy_meV_per_atom": 170.3, "interaction_parameter_eV_per_shared_site": 1.272, "formation_energy_eV_per_atom": 0.266, "density_g_per_cm3": 4.15, "volume_Å3_per_atom": 10.94, "volume_above_vegards_law_percent": 1.5, "mean_nearest_neighbour_distances_Å": {"Al–C": 2.05, "Ni–C": 2.03}}, "structure": {"cell": {"a": 3.324, "c": 24.022}, "sites": [[{"Al": 0.625, "Ni": 0.375}, "6c", 0, 0, 0.1285], [{"Al": 0.625, "Ni": 0.375}, "6c", 0, 0, 0.2959], ["C", "3a", 0, 0, 0], ["C", "6c", 0, 0, 0.2164]], "relaxed_in": "r²SCAN", "starting_structure": "one between the relaxed Al4C3 and Ni4C3, both begun in the structure of Al4C3, which is a measured one from the Crystallography Open Database"}, "ground_state": {"method": "r²SCAN", "program": "dft", "energy_above_hull_meV_per_atom": 623}, "notes_on_the_results": {"notes": ["The cell has no gap in r²SCAN, so HSE06 wasn't run.", "By a learned potential, Ni4C3 would distort in this structure and gain 50 meV per atom. Its energy and volume leave that out, while the alloy's cell was free to distort, so the mixing energy may be too low, and the departure from Vegard's law may be the distortion's.", "Among measured and predicted phases the hull is of Ni2Al3 (P-3m1), C and Al4C3 (R-3m), and lies 453 meV per atom below the end members in this structure, from which the mixing energy is taken.", "The mixing energy takes the end members on the cell's own k-points, and would be 170.3 meV per atom with them on their usual meshes. In our tests on small cells of metals, the k-points left errors of up to 4 meV per atom in the mixing energy.", "Neither end member was found to have moments, and the cell was calculated without spin. Another cell, which was started with parallel spins on Ni, gave a mixing energy of 170.3 meV per atom, at x = 0.375.", "The structure is the supercell's average, in Al4C3's symmetry, and the atoms lie up to 0.70 Å from its sites. A learned potential took the relaxation's first steps, and DFT finished it.", "The formation energy is relative to ferromagnetic fcc Ni, fcc Al and graphite."]}, "run_times": {"this_property": ["r²SCAN single point, 2 runs (7 atoms): 3 s (121 k-points, spin-polarised) and 3 s (578 k-points) on 4 vCPUs (AMD EPYC).", "r²SCAN relaxation (7 atoms, 121 k-points, 5 steps): 3 s on 4 vCPUs (AMD EPYC).", "r²SCAN single point with band energies, 2 runs (7 atoms, 121 k-points): 3 s (bands at 95 k-points) and 9 s (bands at 22 k-points) on 4 vCPUs.", "The learned potential PET-OMat, first guess at the structure, which DFT may not use (7 atoms): 7 s on 4 vCPUs (AMD EPYC).", "r²SCAN single point, 14 runs: from 4 s (7 atoms, 578 k-points, light settings) to 57 s (7 atoms, 1,440 k-points) on 4 vCPUs, summing to 4.3 min.", "r²SCAN single point, 3 runs: from 17 s (14 atoms, 392 k-points, spin-polarised, light settings) to 2.5 min (56 atoms, 180 k-points) on 16 vCPUs (Intel Xeon), summing to 4.8 min.", "r²SCAN relaxation, 3 runs (7 atoms): from 8 s (256 k-points, 7 steps) to 25 s (722 k-points, 6 steps) on 4 vCPUs, summing to 41 s.", "r²SCAN relaxation, 4 runs: from 10 s (7 atoms, 1,350 k-points, 5 steps) to 13 min (56 atoms, 80 k-points, spin-polarised, 7 steps) on 16 vCPUs, summing to 28 min.", "r²SCAN single point with band energies (7 atoms, 722 k-points, bands at 319 k-points): 25 s on 4 vCPUs (Intel Xeon).", "The learned potential PET-OMat, relaxations of the shaken end members, with the choice of their supercell (56 atoms): 58 s on 4 vCPUs (Intel Xeon).", "icet and the learned potential PET-OMat, search for a special quasirandom structure, and its relaxation to start DFT from (56 atoms): 36 s on 4 vCPUs (Intel Xeon).", "r²SCAN relaxation, unconverged, 2 runs (56 atoms, 80 k-points, 6 steps): 3.7 min and 15 min (spin-polarised) on 16 vCPUs (Intel Xeon).", "Together these used 14 vCPU-hours.", "Its runs, timed or not, include those on its pure end members."]}}